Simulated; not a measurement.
{"formula": "Cs2ReI5Br", "space_group": "I4mm", "property": "band gap", "method": {"name": "HSE06, without phonons or spin–orbit coupling", "program": "dft", "known_error": "In our one test on a magnet of a 4d or 5d metal HSE06's gap was about 2 eV wider than the measured one, and in 44 magnetic insulators of 3d metals it missed by 0.7 eV on average."}, "notes": ["Whether the gap is direct is judged in the zone of the magnetic cell, which is twice as large as the crystal's primitive cell and folds its bands.", "Spin–orbit coupling, which is left out, may change this gap.", "The remaining notes are on the crystal's structure and ground state.", "The magnetic orders were compared without spin–orbit coupling, which is strong on Re, and can change which is lowest.", "r²SCAN+rVV10 can choose the wrong magnetic order, or give one to a crystal that really has none."], "values": {"band_gap_eV": 2.13, "gap_type": "direct", "least_direct_gap_eV": 2.13, "band_gap_with_spin_orbit_eV": null}, "structure": {"cell": {"a": 7.998, "c": 11.273}, "sites": [["Cs", "4b", 0, 0.5, 0], ["Re", "2a", 0, 0, 0.2489], ["I", "2a", 0, 0, 0.4905], ["I", "8c", 0.242, 0.242, 0.2498], ["Br", "2a", 0, 0, 0.024]], "relaxed_in": "r²SCAN+rVV10", "starting_structure": "a calculated one from the Alexandria database"}, "ground_state": {"method": "r²SCAN+rVV10", "program": "dft", "energy_above_hull_meV_per_atom": 6, "band_gap_eV": 1.46, "band_gap_with_spin_orbit_eV": 1.22, "magnetic_order": "antiferromagnetic"}, "notes_on_the_results": {"notes": ["HSE06 with spin–orbit coupling isn't set up here for magnets. The change that the coupling makes in r²SCAN+rVV10 would leave a gap of 1.89 eV, but what it does to this partly filled shell there needn't hold in HSE06."]}, "run_times": {"this_property": ["HSE06 single point with band energies (18 atoms, 16 k-points, bands at 4 k-points, spin-polarised): 2.3 min on 32 vCPUs (Intel Xeon)."]}}